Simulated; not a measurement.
{"property": "binding of a point defect to a dislocation", "host": "Si", "host_structure": "diamond-cubic", "dislocation": "Frank partial of vacancy type", "burgers_vector": "1/3⟨111⟩, 3.14 Å long", "line": "⟨110⟩", "fault_plane": "{111}", "form": "5/7 ring, with every atom fourfold (rings as seen along the line), which in r²SCAN lies 0.07 eV/Å above the lowest form found", "defect": "Mo in place of Si", "series": ["Substitutes for Si, and its vacancy, at the Frank partial of vacancy type in Si, by defect", "Mo in place of Si at the dislocations of Si, by dislocation", "Substitutional Mo at the Frank partial of vacancy type in diamond-cubic elements, by host"], "definition": "The defect's energy in the perfect crystal less that at its best place found at the core, each over the same cell without it, so that a positive value means attraction. The defect is defined by the atoms added and removed, and may take any shape. The main value has the Fermi level at the middle of each method's own gap, and on each side the charge that HSE06 makes stable there, among those found. The cores' own bands keep their filling.", "cell": "A periodic cell of 616 atoms, 15.4 Å long along the line, has two straight dislocations of opposite sign, joined by a ribbon of intrinsic stacking fault. Each lies 16 Å from the nearest other, and the cell was strained to cancel its mean stress, except along the line. One dislocation takes the defect.", "method": "Plane-wave PAW DFT in our DFT code, at 0 K, with no vibrations or spin–orbit coupling. Every run has a cutoff of 330 eV (the middle of its fade, and below the program's default for many elements) and Gaussian smearing of 0.01 eV. r²SCAN relaxed the structures, at its own lattice. The values in HSE06 and a dielectric-dependent r²SCAN hybrid (8.5% exact exchange, which is 1/ε∞ in r²SCAN) are single points on those. Each supercell's energy follows our DFT code's search for lower electronic states, magnetic ones included. The reference is a perfect supercell of 576 atoms with the same length along the line. Forces are under 0.02 eV/Å, at the k-point (¼, ¼, ¼). Charged cells have Kumagai and Oba's correction, with r²SCAN's static permittivity (a mean of 11.7), and the two cells are aligned by the potential at the atoms farthest from the cores. A charge counts only where our own test finds its carriers bound to the defect, and not spread through the cell or along a core. A carrier that only a hybrid's own relaxation would trap is missed.", "search": "At the core the learned potential PET-MAD made 65 relaxations, from unlike sites and from random leaps. At each charge of the main search another learned potential relaxed 45 starts. DFT relaxed 21 structures: the lowest of those and some sites picked for their strain or bonding, and at other charges its own lowest and some with a bond opened. The perfect crystal was searched likewise, with 11 in DFT.", "known_errors": "This kind of calculation missed its small check against measurements. In Si, r²SCAN binds neutral O 44% and neutral B 90% more strongly than measured, and neutral Au 53% more weakly, though measurements average over sites. A weaker check of sites, mostly against images of nitride alloys, passed with 9 of 10: in eight cases in GaN, AlN and diamond (four from one experiment) r²SCAN puts the solute on the observed side of the core, as its size alone would, and in GaN it picks the dislocation that gathers more Al, but not the one that gathers more Mg. Binding energies in other hosts, and the charge levels, are unchecked. In 15 repeats, a cell with 1.8 times the atoms changed r²SCAN's binding by 0.025 eV (3%) on average, and by up to 0.08 eV (20%) for a charged dopant in GaAs. In 5, a longer line changed it by 0.016 eV (1%) on average. In 29 random cases, two searches from different seeds, one twice as wide and neither with exchanges of atoms, gave main values within 0.05 eV in 25. For a vacancy and an interstitial in SiC they differed by 0.6 and 0.7 eV (19 and 66%). In 6 cases the energy at some charge differed by over 0.1 eV, so the other charges and the levels are less sure. On 67 bindings in 14 semiconductors, r²SCAN in VASP differed by 0.024 eV (2%) on average, and at most by 0.18 eV (43%), for Cu in InP. That leaves out five in which VASP ended in another spin state, and those in which it gave no value. In 58 tests of r²SCAN, PBEsol and RPBE on small cells, these settings gave forces within 0.5% of those at 600 eV with the default cores.", "charge": {"at_the_core": 0, "in_the_perfect_crystal": 0}, "binding_energy_eV": {"r²SCAN": 1.71, "HSE06": 1.79, "dielectric-dependent r²SCAN hybrid": 1.61}, "agreement": "All find attraction. They span 0.18 eV, or 11% of their mean size.", "by_charge": {"+2": {"r²SCAN at the core": "8 Si at 2.35–2.90 Å, 0.0 μB, but not stable while the clean core is neutral, so the core itself may hold these carriers", "r²SCAN in the perfect crystal": "9 Si at 2.39–2.85 Å, 0.0 μB, and metastable, as freeing carriers to a band gains 1.03 eV"}, "+1": {"r²SCAN at the core": "9 Si at 2.38–2.95 Å, 1.0 μB", "r²SCAN in the perfect crystal": "9 Si at 2.39–2.87 Å, 1.0 μB, and metastable, as freeing carriers to a band gains 0.83 eV"}, "0": {"r²SCAN at the core": "6 Si at 2.36–2.70 Å, 0.0 μB", "r²SCAN in the perfect crystal": "4 Si at 2.45 Å, 2.0 μB", "binding_eV": {"r²SCAN": 1.71, "HSE06": 1.79}}, "−1": {"r²SCAN at the core": "7 Si at 2.41–2.84 Å, 1.0 μB, but not stable while the clean core is neutral, so the core itself may hold these carriers", "r²SCAN in the perfect crystal": "4 Si at 2.41–2.42 Å, 1.0 μB"}, "−2": {"r²SCAN at the core": "9 Si at 2.41–2.86 Å, 0.0 μB, but not stable while the clean core is neutral, so the core itself may hold these carriers", "r²SCAN in the perfect crystal": "4 Si at 2.38–2.39 Å, 0.0 μB, and metastable, as freeing carriers to a band gains 0.28 eV"}}, "charge_levels": {"about": "Transitions between the charges that count, in eV above the perfect crystal's valence edge, so with no shallow, hydrogen-like ones. HSE06 has only the charges that r²SCAN makes stable, or nearly so, in or near its gap, at the core or in the crystal. The core's are given only within the window in which the clean core stays neutral, as judged by the clean array's bands and by opening a bond to trap two carriers.", "r²SCAN": {"crystal's_gap": 0.77, "in_the_perfect_crystal": "none found", "window": [0.15, 0.54], "at_the_core": "none found", "binding_eV_with_the_Fermi_level_at_the_window's_ends": [1.71, 1.71]}, "HSE06": {"crystal's_gap": 1.15, "in_the_perfect_crystal": {"0/−1": 1.12}, "window": [0.17, 0.92], "at_the_core": {"+1/0": 0.27}, "binding_eV_with_the_Fermi_level_at_the_window's_ends": [1.89, 1.8]}}, "by_place": {"about": "r²SCAN's binding at each unlike place that it relaxed, with the charge 0 there and in the perfect crystal.", "columns": ["x from the core's middle (Å)", "y", "the clean site's volume (% over the crystal's)", "nearest atoms", "binding (eV)"], "rows": [[0.2, 1.3, -5.0, "6 Si at 2.36–2.70 Å, with 0 μB, for 2 in the crystal", 1.71], [1.1, -0.9, 5.8, "6 Si at 2.39–2.75 Å", 1.63], [1.1, 1.1, -5.0, "7 Si at 2.41–2.75 Å, with 0 μB, for 2 in the crystal", 1.6], [1.2, 1.1, -5.0, "9 Si at 2.42–2.89 Å, with 0 μB, for 2 in the crystal", 1.51], [0.4, 0.0, -3.4, "6 Si at 2.36–2.66 Å, with 0 μB, for 2 in the crystal", 1.27], [-2.2, 1.3, -10.0, "6 Si at 2.38–2.57 Å, with 0 μB, for 2 in the crystal", 0.71], [2.6, 2.5, 9.8, "4 Si at 2.47–2.61 Å", 0.53], [-7.3, 10.8, 0.2, "4 Si at 2.43–2.47 Å", 0.01, "between the dislocations"]]}, "structures_in_r²SCAN": {"about": "Of the main states. Atoms are given in Å from the guest, with z along the line, and at the core y normal to {111}. The crystal's nearest neighbours are 2.36 Å apart. A Löwdin charge depends on its basis, and suits only a comparison of the two places.", "clean_core": {"period_ang": 3.85, "in_7.70_ang_of_line": {"rings_of_3_4_5_or_7_atoms": {"5": 4, "7": 6}, "atoms_without_their_four_usual_neighbours": {}}, "shortest_and_longest_bonds_ang": {"Si–Si": [2.26, 2.56]}, "least_and_greatest_bond_angle_deg": [85, 134]}, "at_the_core": {"ang_from_the_core's_middle": 1.3, "side": "level with its middle", "clean_site's_Voronoi_volume_percent_over_the_crystal's": -5.0, "clean_site's_neighbours": {"Si": 4}, "electron's_potential_energy_at_the_clean_site_over_the_far_atoms'_eV": 0.25, "nearest_atoms": "6 Si at 2.36–2.70 Å", "ang_off_its_site": 1.04, "host_atoms_that_moved_over_0.3_bonds": 0, "Lowdin_charge_e": 0.18, "moment_added_to_the_cell_muB": 0.0, "atoms": ["Mo 0.00 0.00 0.00", "Si -0.57 -1.00 -2.06", "Si -1.06 2.12 -0.59", "Si -0.32 -1.61 1.83", "Si 1.37 -2.04 -0.89", "Si -2.62 -0.24 -0.33", "Si 1.40 2.18 -0.74", "Si 2.54 -1.19 1.06", "Si 2.42 1.36 1.25", "Si -0.91 -0.19 3.63", "Si -1.90 3.05 1.43", "Si 2.50 1.31 -2.70", "Si 2.48 -1.21 -2.87", "Si -3.06 -2.52 -0.45", "Si -0.81 2.12 3.34", "Si -2.03 -3.18 1.52", "Si 1.62 -2.35 2.94"]}, "in_the_perfect_crystal": {"nearest_atoms": "4 Si at 2.45 Å", "ang_off_its_site": 0.0, "host_atoms_that_moved_over_0.3_bonds": 0, "Lowdin_charge_e": 0.42, "moment_added_to_the_cell_muB": 2.0, "guest's_Hirshfeld_moment_muB": 1.62, "relaxation_volume_from_the_cell's_pressure_ang3": 5.9, "atoms": ["Mo 0.00 0.00 0.00", "Si 1.16 -0.82 -2.00", "Si 1.16 -0.82 2.00", "Si 0.00 2.45 0.00", "Si -2.31 -0.82 0.00", "Si -0.01 0.00 3.87", "Si -0.01 0.00 -3.87", "Si -1.12 3.16 1.94", "Si 2.24 3.16 0.00", "Si -3.35 0.00 1.94", "Si -1.12 3.16 -1.94", "Si -3.35 0.00 -1.94", "Si 3.36 0.00 1.93", "Si -2.23 -3.17 0.00", "Si 1.12 -3.17 1.93", "Si 3.36 0.00 -1.93", "Si 1.12 -3.17 -1.93"]}}, "run_times": ["r²SCAN relaxation of the host alone in the dipole's cell, with a search for lower electronic states, in our DFT code (616 atoms): 462 s on 32 vCPUs (AMD EPYC).", "a search of a defect's sites and shapes, with the learned potential PET-MAD, 2 runs (576 to 616 atoms): 286 to 402 s each on 16 vCPUs (AMD EPYC).", "r²SCAN relaxation of the defect in the dipole's cell, with a search for lower electronic states, in our DFT code, 21 runs (616 atoms): 54 to 342 s each on one H100.", "relaxations with a learned potential, and not DFT, 10 runs (576 to 616 atoms): 3 to 16 s each on one shared H100.", "r²SCAN relaxation of the host after the guest has left, in the dipole's cell, with a search for lower electronic states, in our DFT code, 8 runs (616 atoms): 30 to 38 s each on one H100.", "HSE06 single point of the defect in the dipole's cell, with a search for lower electronic states, in our DFT code, 5 runs (616 atoms): 66 to 186 s each on one H100.", "HSE06 single point of the host alone in the dipole's cell, with a search for lower electronic states, in our DFT code (616 atoms): 51 s on one H200.", "r²SCAN relaxation of carriers that the clean core traps, in the dipole's cell, with a search for lower electronic states, in our DFT code, 2 runs (616 atoms): 401 to 707 s each on 32 vCPUs (AMD EPYC).", "dielectric-dependent r²SCAN hybrid single point of the defect in the dipole's cell, with a search for lower electronic states, in our DFT code (616 atoms): 186 s on one H100.", "dielectric-dependent r²SCAN hybrid single point of the host alone in the dipole's cell, with a search for lower electronic states, in our DFT code (616 atoms): 67 s on one H200.", "r²SCAN relaxation of the host alone in the perfect supercell, with a search for lower electronic states, in our DFT code (576 atoms): 321 s on 32 vCPUs (AMD EPYC).", "r²SCAN relaxation of the defect in the perfect supercell, with a search for lower electronic states, in our DFT code, 11 runs (576 atoms): 45 to 140 s each on one H100.", "HSE06 single point of the defect in the perfect supercell, with a search for lower electronic states, in our DFT code, 3 runs (576 atoms): 148 to 466 s each on one H100.", "HSE06 single point of the host alone in the perfect supercell, with a search for lower electronic states, in our DFT code (576 atoms): 47 s on one H100.", "dielectric-dependent r²SCAN hybrid single point of the defect in the perfect supercell, with a search for lower electronic states, in our DFT code (576 atoms): 80 s on one H100.", "dielectric-dependent r²SCAN hybrid single point of the host alone in the perfect supercell, with a search for lower electronic states, in our DFT code (576 atoms): 56 s on one H200."]}